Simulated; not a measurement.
{"step": "MoOF3* → MoOF2* + F*", "face": "Mo(111)", "about": "Part of a network of reactions for the thermal atomic layer deposition of Mo on itself. The slab was cut from the crystal at rev-vdW-DF2's lattice (a = 3.149 Å), and is 9.7 Å thick, with its lowest 50% of atoms held. In rev-vdW-DF2 its surface energy is 8% above that of the lowest face that was tried, (110). In rev-vdW-DF2's tests of this slab with Cl, CO and an adatom, a finer k-mesh than the energies' moved an energy of adsorption by up to 0.03 eV (1.5%), a wider cell (where the site was the same) by 0.010 eV (0.6%), and more held layers by 0.06 eV (3.7%), where the percentages are of those energies' mean size.", "method": "Plane-wave PAW DFT in our DFT code. rev-vdW-DF2 made the structures and vibrations, from starts that learned potentials proposed, and r²SCAN+rVV10, optB88-vdW and RPBE are single points on those structures. optB88-vdW is close kin to rev-vdW-DF2, so their agreement shows little, and RPBE has no dispersion, so it binds large fragments too weakly. A star marks what is adsorbed. Each fragment is alone in its cell on a clean face, where a film that grows is crowded and rough. Energies are electronic, with no zero-point energy unless they say so. The slab is Mo84, with its lowest 42 atoms held, in a cell of 1.20 nm² by 25 Å, with a dipole correction. Its k-mesh is 2×2 shifted for structures and 3×3 shifted for energies, which are extrapolated from a Gaussian smearing of 0.2 eV. Each energy had a search for lower electronic states. rev-vdW-DF2's also tested for a magnet, and the other methods have spin only where it found one. Wavenumbers are with the slab held still, so by the reduced mass the stretch of a bond to one of its atoms is too low, by up to about half where that atom is much the lighter. Reactants and products are each at their lowest found, and apart, from runs that aren't among those timed here. Atoms count as bonded within 1.22 times the sum of their covalent radii plus 0.1 Å, and hollows of different stacking aren't told apart.", "search": "The learned potential PET-MAD began 18 scans and 40 guesses with the bonds half made, and refined the lowest, which it also tried at 24 other places. Another learned potential climbed from 32 copies of the lowest tops. DFT tried 2 of the lowest paths, and a lower one may exist. Moves between sites and conformers are taken to be faster than the step. One calculator jumped between all these structures, which is the likely cause of any warning on its trajectory's energy.", "known_errors": ["Against 15 barriers of small molecules on Ru, Rh, Ir and NiAl, derived from measurements (three are those of functionals that match molecular beams, one of them RPBE), the mean absolute error was 0.41 eV (46% of the mean size) in rev-vdW-DF2, 0.50 (55%) in r²SCAN+rVV10, 0.35 (39%) in optB88-vdW and 0.16 (18%) in RPBE. On average rev-vdW-DF2 put the 7 from the gas 0.56 eV (77%) too low, the 5 splittings on the surface 0.29 eV (31%) too low and the 3 recombinations 0.28 eV (22%) too high. In rev-vdW-DF2, 29 differences between them of over 0.2 eV (0.87 on average) were 58% off, and 86% had the right sign. So rev-vdW-DF2 missed our pass mark (0.2 eV and 25%, with differences under 50% off and 85% right in sign). RPBE met it. Trends between faces are barely tested. No measured case had a halogen, a precursor or a large ligand, or was on Mo or a silicide.", "In all 26 whole reactions that were checked against tabulated enthalpies (of metal halides, carbonyls and RuO₄), all four methods put the way from the gaseous precursor to the film too far uphill, by a mean 1.6 to 1.9 eV a molecule (47% to 57% of the mean size). Their spread doesn't show this error, and how it's shared among the steps is unknown.", "A random 162 steps were searched again on PET-MAD alone, about three times as hard and from another seed. In rev-vdW-DF2 its top was over 0.1 eV lower (about 14% of a typical barrier) in 24, and that much higher in 11. Only 10 of the lower ones were converged saddles that lead to the products, and those were at most 0.5 eV lower.", "As a test of the program alone, VASP made r²SCAN+rVV10 single points on the same structures for 1099 steps of smaller fragments without spin. Its barriers differed from our DFT code's by a mean 0.004 eV (0.6% of their mean size), and by at most 0.03."], "outcome": "In DFT a rough band between a minimum of the reactants and one of the products showed no saddle above both, so the top is the highest minimum on it.", "top_above_the_reactants_eV": {"rev-vdW-DF2": -0.01, "r²SCAN+rVV10": -0.01, "optB88-vdW": -0.01, "RPBE": -0.02, "range": "0.01 eV, of values near zero (0.00 eV without RPBE)"}, "reaction_energy_eV": {"rev-vdW-DF2": -0.53, "r²SCAN+rVV10": -0.43, "optB88-vdW": -0.53, "RPBE": -0.76, "range": "0.33 eV, 59% of their mean size (0.10 eV without RPBE)", "signs": "agree"}, "rates": {"about": "By transition-state theory, at kT/h over the highest in free energy of the top and the two sides, with no tunnelling, diffusion or count of equivalent paths. Where two fragments meet, a constant is per site, and is to be multiplied by both coverages. The adsorbate's atoms vibrate harmonically on a rigid slab, with imaginary modes and those under 50 cm⁻¹ raised to that, which understates the entropy of what is loosely bound.", "°C": [200, 300, 400], "forward": "In every method its free energy only falls, so it's at the theory's ceiling of kT/h, about 1e13 per s.", "backward": {"rev-vdW-DF2_zero_point_change_to_the_top_eV": 0.0, "rev-vdW-DF2_prefactor_over_the_top_at_300_°C_per_s": "5.5e+12", "log10_rate_constant_per_s": {"rev-vdW-DF2": [7.0, 8.1, 8.8], "r²SCAN+rVV10": [8.1, 9.0, 9.6], "optB88-vdW": [7.0, 8.1, 8.8], "RPBE": [4.6, 6.1, 7.1], "range": [3.5, 2.9, 2.5], "range_without_RPBE": [1.1, 0.9, 0.8]}}}, "in_rev-vdW-DF2": {"apart": {"MoOF3*": "Mo to 7 Mo; F to 2 Mo; F to 1 Mo (×2); O to 2 Mo", "MoOF2*": "Mo to 7 Mo; F to 1 Mo (×2); O to 2 Mo", "F*": "F to 1 Mo"}, "along_the_path": {"before": {"eV_against_the_top_on_the_structures_mesh": 0.0, "parting_Mo1–F3_Å": 2.32, "bonded": "Mo to 7 Mo; F to 1 Mo (×2); F to 2 Mo; O to 2 Mo"}, "top": {"eV_against_the_top_on_the_structures_mesh": 0.0, "parting_Mo1–F3_Å": 2.32, "bonded": "Mo to 7 Mo; F to 1 Mo (×2); F to 2 Mo; O to 2 Mo"}, "after": {"eV_against_the_top_on_the_structures_mesh": -0.48, "parting_Mo1–F3_Å": 3.7, "bonded": "Mo to 7 Mo; F to 1 Mo (×2); F to 2 Mo; O to 2 Mo"}}, "at_the_top": {"bonds_to_the_slab_Å": {"Mo1–Mo(s)": [2.51, 2.73, 2.75, 2.88, 2.99, 3.13, 3.15], "F2–Mo(s)": [2.09], "F3–Mo(s)": [2.21, 2.33], "F4–Mo(s)": [2.06], "O5–Mo(s)": [2.07, 2.08]}, "own_bonds_Å": {"Mo1–F2": 2.08, "Mo1–F3": 2.32, "Mo1–F4": 2.14, "Mo1–O5": 1.98}, "bader_charge_e": -2.01, "bader_charges_e": {"Mo1": 1.11, "F2": -0.69, "F3": -0.72, "F4": -0.68, "O5": -1.04}, "work_function_eV": {"clean": 4.27, "with_it": 4.74}, "d_band_centre_of_the_bonded_atoms_when_clean_eV": -0.17, "largest_move_of_a_slab_atom_Å": 0.22, "wavenumbers_cm-1": "95 111 119 155 161 171 190 261 298 338 358 418 425 451 536", "structure_Å": "Mo1 0.00 0.00 1.01; F2 -1.37 -1.22 1.99; F3 1.34 -1.83 1.50; F4 -0.76 1.69 2.08; O5 1.73 0.92 1.24; Mo(s) -0.05 -0.09 -1.50; Mo(s) -2.58 0.43 -0.72; Mo(s) 0.80 -2.57 -0.64; Mo(s) 1.67 1.90 -0.60; Mo(s) -1.02 2.39 0.16; Mo(s) 2.51 -0.60 0.07; Mo(s) -1.83 -2.03 0.12"}}, "notes": ["Another path has a saddle in rev-vdW-DF2, at +0.29 eV from this top."], "run_times": ["a search for a fragment's poses with the learned potential PET-MAD (89 atoms): 608 s on 16 vCPUs (Intel Xeon).", "a search for a step's saddles with the learned potential PET-MAD (89 atoms): 705 s on 16 vCPUs (AMD EPYC).", "rev-vdW-DF2 search for a saddle and its ends in our DFT code, with the learned potential PET-MAD choosing the steps (89 atoms): 2,352 s on 16 vCPUs (AMD EPYC).", "rev-vdW-DF2 relaxation of a slab in our DFT code (84 atoms): 71 s on 16 vCPUs (Intel Xeon).", "rev-vdW-DF2 single point on a slab in our DFT code, with a search for lower electronic states, 3 runs (84 to 89 atoms): 55 to 929 s each on 16 vCPUs (AMD EPYC, Intel Xeon).", "r²SCAN+rVV10 single point on a slab in our DFT code, with a search for lower electronic states, 2 runs (84 to 89 atoms): 183 to 251 s each on 16 vCPUs (AMD EPYC).", "optB88-vdW single point on a slab in our DFT code, with a search for lower electronic states, 2 runs (84 to 89 atoms): 81 to 141 s each on 16 vCPUs (Intel Xeon).", "RPBE single point on a slab in our DFT code, with a search for lower electronic states, 2 runs (84 to 89 atoms): 145 to 168 s each on 16 vCPUs (Intel Xeon).", "searches for saddles and their ends with a learned potential, and not DFT (89 atoms): 26 s on one shared H100.", "rev-vdW-DF2 force constants of an adsorbate by finite differences in our DFT code (89 atoms): 552 s on 16 vCPUs (AMD EPYC)."]}